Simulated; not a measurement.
{"formula": "CoNiIr2", "space_group": "Cm", "property": "altermagnetism and spin splitting", "method": {"name": "r²SCAN", "program": "dft", "known_error": "Its classing of a given order agreed with a second analysis for all 137 antiferromagnets in our tests, so it is as sure as the calculated order and structure."}, "notes": ["The values leave out spin–orbit coupling.", "The remaining notes are on the crystal's structure and ground state.", "r²SCAN puts the magnetic metals Cr, Fe and Co too low in energy beside many of their compounds, so one that has been made can seem unstable, most of all where that element is among its competing phases.", "r²SCAN can give a metal moments that are too large, or that the real one lacks, and can choose the wrong order."], "values": {"is_altermagnet": false, "largest_spin_moment_within_a_sphere_μB": 1.92}, "structure": {"cell": {"a": 8.684, "b": 2.67, "c": 4.416, "beta": 100.49}, "sites": [["Co", "2a", 0, 0, 0], ["Ni", "2a", 0.2502, 0, 0.7614], ["Ir", "2a", 0.4996, 0, 0.5085], ["Ir", "2a", 0.7498, 0, 0.2534]], "relaxed_in": "r²SCAN", "starting_structure": "a calculated one from the Alexandria database"}, "ground_state": {"method": "r²SCAN", "program": "dft", "energy_above_hull_meV_per_atom": 54, "magnetic_order": "antiferromagnetic"}, "notes_on_the_results": {"notes": ["In the calculated order, spins are parallel out to 2.67 Å, and opposed in all of the Co–Co pairs at 4.42 Å and in none at 4.54 Å. The real crystal's pattern can be another.", "It isn't an altermagnet, since a translation takes one spin's atoms to the other's, which makes the two spins' bands the same at every k-point. None of the orders that were searched is one."]}}